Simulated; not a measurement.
{"formula": "Cu3In2GaSe6", "space_group": "C2", "property": "surface energy and band edges", "of": {"face": "(0 0 1)", "terminations": ["Se, with CuIn at 0.13 Å beneath it as cut", "CuInSe, with Se at 0.14 Å beneath it as cut"]}, "method": {"name": "r²SCAN on a slab, with HSE06 for the band edges that are marked so", "program": "dft", "known_error": "In our tests on ten faces, ionisation energies were on average 0.4 eV off in HSE06 and 0.8 in r²SCAN, and up to 1.1 and 1.7 too low (MgO), and seven faces' affinities 0.3 and 0.4 eV off on average, and up to 0.9 and 1.2; the surface energy is untested."}, "notes": ["The cut breaks 4.3 Cu–Se (2.41 to 2.43 Å) and 4.3 In–Se (2.61 Å) bonds per nm², for the two new faces together.", "The slab's two sides differ, so its energy and stress are their means, and any pair of numbers is in the order of the terminations.", "The slab is bare and stoichiometric. A learned potential (PET-OMat) chose its cut and starting positions, from which r²SCAN relaxed it, with its middle held. A reconstruction may have been missed.", "The remaining notes are on the crystal's structure and ground state.", "r²SCAN puts Cu's and Ag's filled d levels too high, so such a compound's gap is typically 0.6 to 1.1 eV too narrow, and can close."], "caution": "Some of these results are doubtful; see the notes after them.", "values": {"mean_surface_energy_J_per_m2": 0.41, "ionisation_energy_eV": [5.01, 5.02], "electron_affinity_eV": [4.81, 4.83], "ionisation_energy_hse06_eV": [5.58, 5.6], "electron_affinity_hse06_eV": [4.63, 4.65], "mean_tensile_surface_stress_averaged_over_directions_N_per_m": 0.4, "outer_atoms_move_out_from_slab_middle_A": [{"Se": 0.01}, {"Cu": -0.61, "In": -0.62, "Se": -0.09}]}, "structure": {"cell": {"a": 8.107, "b": 11.491, "c": 12.828, "beta": 108.41}, "sites": [["Cu", "2a", 0, 0, 0], ["Cu", "2b", 0, 0.2508, 0.5], ["Cu", "4c", 0.1661, 0.502, 0.3288], ["Cu", "4c", 0.1717, 0.7517, 0.8412], ["In", "2a", 0, 0.501, 0], ["In", "2b", 0, 0.7516, 0.5], ["In", "4c", 0.1656, 1.0014, 0.3295], ["Ga", "4c", 0.1659, 0.2509, 0.8318], ["Se", "4c", 0.0745, 0.6287, 0.6802], ["Se", "4c", 0.0765, 0.8686, 0.1552], ["Se", "4c", 0.089, 0.3692, 0.1752], ["Se", "4c", 0.0968, 0.1321, 0.6652], ["Se", "4c", 0.2306, 0.3798, 0.4897], ["Se", "4c", 0.2326, 0.1303, -0.0034]], "relaxed_in": "r²SCAN", "starting_structure": "a calculated one from the Materials Project", "slab": {"atoms": 48, "thickness_A": 24.3, "surface_cell": {"a": 7.03, "b": 7.03, "gamma": 109.6}}}, "ground_state": {"method": "r²SCAN", "program": "dft", "energy_above_hull_meV_per_atom": 4, "magnetic_order": "none"}, "notes_on_the_results": {"notes": ["Those differ slightly, which adds to the error of any difference between the runs, and can by itself fail a check.", "Another cut of this face gives 0.41 J/m², as the mean of its two sides."]}, "run_times": {"this_property": ["The learned potential PET-OMat, first guess at the structure, which DFT may not use (24 atoms): 8 s on 4 vCPUs (AMD EPYC).", "The learned potential PET-OMat, screening and relaxations of candidate slabs, 6 runs: from 72 s (at most 128 atoms, 1 face) to 10 min (at most 128 atoms, 15 faces) on 16 vCPUs (AMD EPYC), summing to 23 min.", "r²SCAN single point, 30 runs: from 21 s (24 atoms, 16 k-points, cell with vacuum) to 18 min (144 atoms, 24 k-points, cell with vacuum) on 16 vCPUs (AMD EPYC), summing to 1.9 h.", "r²SCAN single point, 2 runs (24 atoms, 9 k-points, cell with vacuum): 43 to 45 s each on 4 vCPUs (AMD EPYC).", "r²SCAN relaxation in a fixed cell, 6 runs (cell with vacuum): from 40 s (24 atoms, 16 k-points, 4 steps) to 2.7 min (120 atoms, 4 k-points, 5 steps) on 16 vCPUs (AMD EPYC), summing to 8.9 min.", "r²SCAN single point with band energies, 4 runs: from 21 s (24 atoms, 45 k-points, bands at 1 k-point) to 9.5 min (120 atoms, 9 k-points, bands at 14 k-points, cell with vacuum) on 16 vCPUs (AMD EPYC), summing to 13 min.", "r²SCAN single point with band energies (24 atoms, 30 k-points, bands at 1 k-point): 58 s on 4 vCPUs (AMD EPYC).", "HSE06 single point (24 atoms, 30 k-points): 54 s on 32 vCPUs (AMD EPYC).", "HSE06 single point, 3 runs (cell with vacuum): from 83 s (24 atoms, 9 k-points) to 8.2 min (72 atoms, 4 k-points) on 16 vCPUs (AMD EPYC), summing to 11 min.", "HSE06 single point (24 atoms, 30 k-points): 11 min on 32 vCPUs (Intel Xeon).", "HSE06 single point with band energies (24 atoms, 30 k-points, bands at 5 k-points): 76 s on 32 vCPUs (AMD EPYC).", "Together these used 53 vCPU-hours.", "These runs were for 7 cuts of its faces together."]}}